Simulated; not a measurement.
{"formula": "MgZn2WN4", "space_group": "I-42m", "property": "band gap", "method": {"name": "HSE06, without phonons or spin–orbit coupling, but for the values that name the coupling", "program": "dft", "known_error": "In our tests on 150 semiconductors to which it gave 1 to 4 eV, HSE06 missed the measured gap by 0.3 eV on average, and was up to about 1 eV too narrow in ionic ones."}, "notes": ["The change that spin–orbit coupling makes to the gap is from HSE06 made self-consistent with it.", "In our tests on 16 gaps under 4 eV, HSE06 with the coupling was 0.2 eV narrower than measured on average, and it can be 1 eV narrower in an ionic crystal.", "Coordinates of k are in the reciprocal axes of the conventional cell."], "structure": {"cell": {"a": 4.699, "c": 8.965}, "sites": [["Mg", "2a", 0, 0, 0], ["Zn", "4d", 0, 0.5, 0.25], ["W", "2b", 0, 0, 0.5], ["N", "8i", 0.2305, 0.2305, 0.3804]], "relaxed_in": "r²SCAN", "starting_structure": "a calculated one from the Alexandria database"}, "values": {"band_gap_eV": 3.6, "gap_type": "direct", "valence_top_at": "zone-boundary point k = (0, 0, 1)", "conduction_bottom_at": "zone-boundary point k = (0, 0, 1)", "least_direct_gap_eV": 3.6, "band_gap_with_spin_orbit_eV": 3.53, "least_direct_gap_with_spin_orbit_eV": 3.53}, "ground_state": {"method": "r²SCAN", "program": "dft", "energy_above_hull_meV_per_atom": 10, "band_gap_eV": 2.67, "band_gap_with_spin_orbit_eV": 2.6, "magnetic_order": "none"}, "run_times": {"this_property": ["HSE06 single point with band energies (8 atoms, 5×5×5 k-mesh, bands at 4 k-points): 27 s on 16 vCPUs (AMD EPYC).", "HSE06 single point (8 atoms, 32 k-points): 6 s on 16 vCPUs (AMD EPYC).", "HSE06+SOC single point (8 atoms, 32 k-points): 19 s on 16 vCPUs (AMD EPYC).", "Together these used 14 vCPU-minutes."]}}